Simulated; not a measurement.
{"step": "Ta((CH3)3CNH)N* → Ta((CH3)3CN)N* + H*", "face": "ε-TaN(10-11)", "about": "Part of a network of reactions for the thermal atomic layer deposition of TaN on itself. The slab was cut from the crystal at rev-vdW-DF2's lattice (a = 5.210, c = 2.913 Å), and is 9.2 Å thick, with its lowest 58% of atoms held and N outermost. In rev-vdW-DF2 it had the lowest surface energy of 12 endings with the film's own formula, of 4 low-index faces that aren't polar, each in its smallest cell. In rev-vdW-DF2's tests of this slab with Cl, CO and an adatom, a finer k-mesh than the energies' moved an energy of adsorption by up to 0.02 eV (0.7%), a wider cell (where the site was the same) by 0.006 eV (0.3%), and more held layers by 0.03 eV (1.1%), where the percentages are of those energies' mean size. Vibrations are taken on a rigid slab, so by the reduced mass the stretch of a bond to one of its N, other than H's, can be a quarter or more too low. The film is taken to be this form of the crystal, though it may grow in another, or be amorphous.", "method": "Plane-wave PAW DFT in our DFT code. rev-vdW-DF2 made the structures and vibrations, from starts that learned potentials proposed, and r²SCAN+rVV10, optB88-vdW and RPBE are single points on those structures. optB88-vdW is close kin to rev-vdW-DF2, so their agreement shows little, and RPBE has no dispersion, so it binds large fragments too weakly. A star marks what is adsorbed. Each fragment is alone in its cell on a clean face, where a film that grows is crowded and rough. Energies are electronic, with no zero-point energy unless they say so. The slab is Ta48N48, with its lowest 56 atoms held, in a cell of 1.12 nm² by 27.5 Å, with a dipole correction. Its k-mesh is 2×2 shifted for structures and 3×3 shifted for energies, which are extrapolated from a Gaussian smearing of 0.2 eV. Each energy had a search for lower electronic states. rev-vdW-DF2's also tested for a magnet, and the other methods have spin only where it found one. Wavenumbers are with the slab held still, so by the reduced mass the stretch of a bond to one of its atoms is too low, by up to about half where that atom is much the lighter. Reactants and products are each at their lowest found, and apart, from runs that aren't among those timed here. Atoms count as bonded within 1.22 times the sum of their covalent radii plus 0.1 Å, and hollows of different stacking aren't told apart.", "search": "The learned potential PET-MAD began 18 scans and 40 guesses with the bonds half made, and refined the lowest, which it also tried at 24 other places. Another learned potential climbed from 32 copies of the lowest tops. DFT tried 4 of the lowest paths, and a lower one may exist. Moves between sites and conformers are taken to be faster than the step. One calculator jumped between all these structures, which is the likely cause of any warning on its trajectory's energy.", "known_errors": ["Against 15 barriers of small molecules on Ru, Rh, Ir and NiAl, derived from measurements (three are those of functionals that match molecular beams, one of them RPBE), the mean absolute error was 0.41 eV (46% of the mean size) in rev-vdW-DF2, 0.50 (55%) in r²SCAN+rVV10, 0.35 (39%) in optB88-vdW and 0.16 (18%) in RPBE. On average rev-vdW-DF2 put the 7 from the gas 0.56 eV (77%) too low, the 5 splittings on the surface 0.29 eV (31%) too low and the 3 recombinations 0.28 eV (22%) too high. In rev-vdW-DF2, 29 differences between them of over 0.2 eV (0.87 on average) were 58% off, and 86% had the right sign. So rev-vdW-DF2 missed our pass mark (0.2 eV and 25%, with differences under 50% off and 85% right in sign). RPBE met it. Trends between faces are barely tested. No measured case had a halogen, a precursor or a large ligand, or was on Mo or a silicide.", "In all 26 whole reactions that were checked against tabulated enthalpies (of metal halides, carbonyls and RuO₄), all four methods put the way from the gaseous precursor to the film too far uphill, by a mean 1.6 to 1.9 eV a molecule (47% to 57% of the mean size). Their spread doesn't show this error, and how it's shared among the steps is unknown.", "A random 162 steps were searched again on PET-MAD alone, about three times as hard and from another seed. In rev-vdW-DF2 its top was over 0.1 eV lower (about 14% of a typical barrier) in 24, and that much higher in 11. Only 10 of the lower ones were converged saddles that lead to the products, and those were at most 0.5 eV lower.", "As a test of the program alone, VASP made r²SCAN+rVV10 single points on the same structures for 1099 steps of smaller fragments without spin. Its barriers differed from our DFT code's by a mean 0.004 eV (0.6% of their mean size), and by at most 0.03."], "outcome": "The top is a saddle that was converged on DFT's forces, with a negative curvature along its mode. DFT relaxations from its two sides gave the structures before and after it. Those could stop at 0.05 eV/Å, so either may be a shelf and no true minimum.", "top_above_the_reactants_eV": {"rev-vdW-DF2": 0.94, "r²SCAN+rVV10": 1.03, "optB88-vdW": 0.93, "RPBE": 0.44, "range": "0.59 eV, 71% of their mean size (0.10 eV without RPBE)"}, "reaction_energy_eV": {"rev-vdW-DF2": -0.8, "r²SCAN+rVV10": -0.79, "optB88-vdW": -0.84, "RPBE": -0.74, "range": "0.10 eV, 13% of their mean size (0.05 eV without RPBE)", "signs": "agree"}, "rates": {"about": "By transition-state theory, at kT/h over the highest in free energy of the top and the two sides, with no tunnelling, diffusion or count of equivalent paths. Where two fragments meet, a constant is per site, and is to be multiplied by both coverages. The adsorbate's atoms vibrate harmonically on a rigid slab, with imaginary modes and those under 50 cm⁻¹ raised to that, which understates the entropy of what is loosely bound.", "°C": [200, 300, 400], "forward": {"rev-vdW-DF2_zero_point_change_to_the_top_eV": -0.14, "rev-vdW-DF2_prefactor_over_the_top_at_300_°C_per_s": "4.6e+13", "log10_rate_constant_per_s": {"rev-vdW-DF2": [5.1, 6.6, 7.8], "r²SCAN+rVV10": [4.1, 5.8, 7.0], "optB88-vdW": [5.1, 6.7, 7.8], "RPBE": [10.4, 11.0, 11.5], "range": [6.3, 5.2, 4.5], "range_without_RPBE": [1.0, 0.9, 0.8]}}, "backward": {"rev-vdW-DF2_zero_point_change_to_the_top_eV": -0.02, "rev-vdW-DF2_prefactor_over_the_top_at_300_°C_per_s": "4.8e+13", "log10_rate_constant_per_s": {"rev-vdW-DF2": [-4.7, -1.4, 0.9], "r²SCAN+rVV10": [-5.6, -2.1, 0.3], "optB88-vdW": [-5.0, -1.7, 0.6], "RPBE": [1.2, 3.5, 5.1], "range": [6.8, 5.6, 4.8], "range_without_RPBE": [0.9, 0.7, 0.6]}}}, "in_rev-vdW-DF2": {"apart": {"Ta((CH3)3CNH)N*": "Ta to 2 N and 4 Ta; N to 1 Ta; N to 2 Ta", "Ta((CH3)3CN)N*": "Ta to 2 N and 4 Ta; N to 1 Ta; N to 2 Ta", "H*": "H to 2 Ta"}, "along_the_path": {"before": {"eV_against_the_top_on_the_structures_mesh": -0.64, "parting_N15–H16_Å": 1.03, "bonded": "Ta to 2 N and 4 Ta; N to 2 Ta"}, "top": {"eV_against_the_top_on_the_structures_mesh": 0.0, "parting_N15–H16_Å": 1.41, "bonded": "Ta to 2 N and 4 Ta; N to 2 Ta"}, "after": {"eV_against_the_top_on_the_structures_mesh": -1.16, "parting_N15–H16_Å": 2.85, "bonded": "Ta to 2 N and 4 Ta; H to 1 Ta; N to 2 Ta"}}, "at_the_top": {"bonds_to_the_slab_Å": {"Ta1–N(s)": [2.09, 2.2], "Ta1–Ta(s)": [2.82, 2.98, 3.26, 3.32], "N17–Ta(s)": [2.03, 2.13]}, "own_bonds_Å": {"C2–C6": 1.54, "C6–C7": 1.54, "C6–C11": 1.54, "Ta1–N15": 1.87, "C6–N15": 1.45, "Ta1–H16": 1.87, "Ta1–N17": 2.08}, "bader_charge_e": -0.43, "bader_charges_e": {"Ta1": 1.82, "C2": 0.02, "C6": 0.4, "C7": 0.02, "C11": 0.03, "N15": -1.14, "N17": -1.47}, "work_function_eV": {"clean": 4.28, "with_it": 4.11}, "d_band_centre_of_the_bonded_atoms_when_clean_eV": 0.92, "largest_move_of_a_slab_atom_Å": 0.16, "wavenumbers_cm-1": "1143i 17 34 45 106 121 144 163 198 222 272 276 279 295 345 355 480 488 543 553 576 660 792 895 904 934 1012 1016 1092 1197 1199 1217 1341 1343 1373 1420 1429 1433 1444 1445 1462 1799 2934 2938 2946 3001 3007 3012 3016 3021 3023", "structure_Å": "Ta1 0.00 0.00 1.08; C2 2.11 -1.81 4.01; H3 1.43 -2.65 3.79; H4 2.88 -1.77 3.21; H5 2.62 -2.01 4.96; C6 1.33 -0.49 4.07; C7 2.28 0.68 4.35; H8 1.73 1.63 4.38; H9 3.05 0.76 3.57; H10 2.79 0.55 5.32; C11 0.24 -0.57 5.15; H12 -0.33 0.37 5.19; H13 0.71 -0.73 6.14; H14 -0.45 -1.39 4.94; N15 0.65 -0.27 2.81; H16 1.68 -0.09 1.88; N17 -1.61 1.19 0.52; Ta(s) -1.53 0.06 -1.29; Ta(s) 0.48 -2.55 -0.88; Ta(s) 0.43 2.65 -0.88; N(s) 0.50 0.60 -0.98; Ta(s) 2.56 0.04 -0.45; N(s) -1.03 -1.55 0.12; Ta(s) -2.63 2.64 -0.47"}}, "run_times": ["a search for a fragment's poses with the learned potential PET-MAD (113 atoms): 837 s on 16 vCPUs (AMD EPYC).", "a search for a step's saddles with the learned potential PET-MAD (113 atoms): 2,149 s on 16 vCPUs (Intel Xeon).", "rev-vdW-DF2 search for a saddle and its ends in our DFT code, with the learned potential PET-MAD choosing the steps, 2 runs (113 atoms): 1,633 to 3,559 s each on 16 vCPUs (AMD EPYC).", "rev-vdW-DF2 relaxation of a slab in our DFT code (96 atoms): 72 s on 16 vCPUs (AMD EPYC).", "rev-vdW-DF2 single point on a slab in our DFT code, with a search for lower electronic states, 2 runs (96 atoms): 88 to 674 s each on 16 vCPUs (AMD EPYC, Intel Xeon).", "r²SCAN+rVV10 single point on a slab in our DFT code, with a search for lower electronic states, 2 runs (96 to 113 atoms): 280 to 1,114 s each on 16 vCPUs (AMD EPYC, Intel Xeon).", "optB88-vdW single point on a slab in our DFT code, with a search for lower electronic states, 2 runs (96 to 113 atoms): 108 to 127 s each on 16 vCPUs (AMD EPYC, Intel Xeon).", "RPBE single point on a slab in our DFT code, with a search for lower electronic states, 2 runs (96 to 113 atoms): 103 to 189 s each on 16 vCPUs (Intel Xeon).", "searches for saddles and their ends with a learned potential, and not DFT (113 atoms): 24 s on one shared H100.", "a run of our DFT code that needed more memory (113 atoms): 565 s on 16 vCPUs (AMD EPYC).", "rev-vdW-DF2 single point on a slab in our DFT code, with a search for lower electronic states (113 atoms): 433 s on 32 vCPUs (AMD EPYC).", "rev-vdW-DF2 force constants of an adsorbate by finite differences in our DFT code, 3 runs (113 atoms): 811 to 2,009 s each on 16 vCPUs (AMD EPYC, Intel Xeon)."]}